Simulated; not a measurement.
{"material": "amorphous Ga₀.₅Ge₀.₅O₁.₅N₀.₁₇ on 4H-SiC", "family": "amorphous insulators on GaN and silicon carbide", "design": {"channel": "4H-SiC", "host": "Ge", "guest": "Ga", "share": 0.5, "nitrogen": 0.1}, "what": "one periodic stack of amorphous Ga₀.₅Ge₀.₅O₁.₅N₀.₁₇ and 4H-SiC(0001), with two interfaces", "formula": "Ga21C120Ge21H24N9O72Si120", "method": "Quenched from the melt with the learned potential PET-MAD, and partly relaxed in r²SCAN with the channel's inner planes held. The barriers use this stack's line-up, HSE06 edges for the channel, and dielectric-dependent PBE0 edges for the vibrating glass. The channel is two mirrored halves, whose backs are capped with hydrogen and face each other across a gap.", "check_against_measurements": {"summary": "Barriers for holes were compared with 18 photoemission values from three groups, mostly of simple oxides on GaN. A change of insulator within one group's values was 0.63 eV off, against 1.03 eV for predicting no change, but among the metal oxides alone it was hardly better than predicting no change. Barriers for electrons failed the same check (1.6 eV off, no better than no change), and oxynitrides, the interface's own dipole and the other properties are unchecked.", "properties": {"barrier for holes": {"bar": "missed, with an error in a change of 0.63 eV, where 0.5 was allowed and predicting no change gives 1.03", "least_change_taken_as_resolved": "0.65 eV"}}, "failed": {"barrier for electrons": "an error in a change of 1.63 eV, against a bar of 0.50 and 1.60 for predicting no change"}}, "caveats": ["By our own rule, a cell is partly crystallised if its cations' strongest Bragg peak is over half a perfect crystal's. Glassy ones have 0.15 to 0.4 of it, and some lie between.", "The hybrid's gaps of these glasses can miss those of real films by about 2 eV either way. Silica's is 9.9 eV against a measured 8.9 (Afanas'ev and Stesmans, 2000), and MgO's barriers on GaN are 2.3 eV for holes and 0.1 for electrons, against a measured 1.2 and 2.8 (Supardan and colleagues, 2019)."], "caution": "Some of these results are doubtful; see the notes after them.", "quench_ps": 13.8, "partly_crystallised": false, "strongest_bragg_peak_of_the_cations": 0.209, "barriers_ev": {"electrons": 0.059, "holes": 1.737}, "r2scan_gap_at_one_k_point_ev": 1.767, "largest_force_left_ev_angstrom": 0.082, "structure_from_learned_potential": {"lattice_angstrom": [[9.228, 5.328, 0.0], [-9.228, 5.328, 0.0], [0.0, 0.0, 46.59]], "sites_fractional": [["Si", 0.9992, 0.5045, 0.5887], ["Si", 0.1648, 0.8337, 0.5875], ["Si", 0.0005, 0.0046, 0.5886], ["Si", 0.1714, 0.3348, 0.5897], ["Si", 0.3342, 0.6734, 0.5883], ["Si", 0.3341, 0.1674, 0.5876], ["Si", 0.5047, 0.5052, 0.5878], ["Si", 0.6686, 0.8407, 0.5887], ["Si", 0.497, 0.0002, 0.5877], ["Si", 0.6643, 0.3329, 0.5878], ["Si", 0.8358, 0.6717, 0.5887], ["Si", 0.8337, 0.1713, 0.5891], ["C", 0.1654, 0.6679, 0.5744], ["C", 0.3316, 0.0, 0.5742], ["C", 0.1688, 0.1688, 0.5747], ["C", 0.3358, 0.5048, 0.5757], ["C", 0.5007, 0.8367, 0.5744], ["C", 0.5005, 0.3356, 0.5743], ["C", 0.67, 0.6723, 0.5753], ["C", 0.8348, 0.0062, 0.5745], ["C", 0.6657, 0.1673, 0.575], ["C", 0.8313, 0.5014, 0.575], ["C", 0.0005, 0.8363, 0.5749], ["C", 0.0027, 0.3374, 0.5764], ["Si", 0.1662, 0.6665, 0.5341], ["Si", 0.3326, 0.9997, 0.5339], ["Si", 0.1668, 0.167, 0.5344], ["Si", 0.3336, 0.5008, 0.5347], ["Si", 0.5002, 0.834, 0.5342], ["Si", 0.5001, 0.3337, 0.534], ["Si", 0.6675, 0.6678, 0.5345], ["Si", 0.8335, 0.0014, 0.5344], ["Si", 0.6665, 0.1663, 0.5343], ["Si", 0.8328, 0.5002, 0.5344], ["Si", 0.9999, 0.8338, 0.5343], ["Si", 0.0006, 0.3339, 0.535], ["C", 0.1667, 0.5, 0.5208], ["C", 0.3333, 0.8333, 0.5208], ["C", 0.1667, 1.0, 0.5208], ["C", 0.3333, 0.3333, 0.5208], ["C", 0.5, 0.6667, 0.5208], ["C", 0.5, 0.1667, 0.5208], ["C", 0.6667, 0.5, 0.5208], ["C", 0.8333, 0.8333, 0.5208], ["C", 0.6667, 1.0, 0.5208], ["C", 0.8333, 0.3333, 0.5208], ["C", 0.0, 0.6667, 0.5208], ["C", 0.0, 0.1667, 0.5208], ["Si", 0.1667, 0.5, 0.4801], ["Si", 0.3333, 0.8333, 0.4801], ["Si", 0.1667, 1.0, 0.4801], ["Si", 0.3333, 0.3333, 0.4801], ["Si", 0.5, 0.6667, 0.4801], ["Si", 0.5, 0.1667, 0.4801], ["Si", 0.6667, 0.5, 0.4801], ["Si", 0.8333, 0.8333, 0.4801], ["Si", 0.6667, 1.0, 0.4801], ["Si", 0.8333, 0.3333, 0.4801], ["Si", 0.0, 0.6667, 0.4801], ["Si", 0.0, 0.1667, 0.4801], ["C", 0.1667, 0.6667, 0.4666], ["C", 0.3333, 0.0, 0.4666], ["C", 0.1667, 0.1667, 0.4666], ["C", 0.3333, 0.5, 0.4666], ["C", 0.5, 0.8333, 0.4666], ["C", 0.5, 0.3333, 0.4666], ["C", 0.6667, 0.6667, 0.4666], ["C", 0.8333, 0.0, 0.4666], ["C", 0.6667, 0.1667, 0.4666], ["C", 0.8333, 0.5, 0.4666], ["C", 0.0, 0.8333, 0.4666], ["C", 0.0, 0.3333, 0.4666], ["Si", 0.1667, 0.6667, 0.4261], ["Si", 0.3333, 0.0, 0.4261], ["Si", 0.1667, 0.1667, 0.4261], ["Si", 0.3333, 0.5, 0.4261], ["Si", 0.5, 0.8333, 0.4261], ["Si", 0.5, 0.3333, 0.4261], ["Si", 0.6667, 0.6667, 0.4261], ["Si", 0.8333, 0.0, 0.4261], ["Si", 0.6667, 0.1667, 0.4261], ["Si", 0.8333, 0.5, 0.4261], ["Si", 0.0, 0.8333, 0.4261], ["Si", 0.0, 0.3333, 0.4261], ["C", 1.0, 0.5, 0.4127], ["C", 0.1667, 0.8333, 0.4127], ["C", 0.0, 0.0, 0.4127], ["C", 0.1667, 0.3333, 0.4127], ["C", 0.3333, 0.6667, 0.4127], ["C", 0.3333, 0.1667, 0.4127], ["C", 0.5, 0.5, 0.4127], ["C", 0.6667, 0.8333, 0.4127], ["C", 0.5, 1.0, 0.4127], ["C", 0.6667, 0.3333, 0.4127], ["C", 0.8333, 0.6667, 0.4127], ["C", 0.8333, 0.1667, 0.4127], ["Si", 1.0, 0.5, 0.372], ["Si", 0.1667, 0.8333, 0.372], ["Si", 0.0, 0.0, 0.372], ["Si", 0.1667, 0.3333, 0.372], ["Si", 0.3333, 0.6667, 0.372], ["Si", 0.3333, 0.1667, 0.372], ["Si", 0.5, 0.5, 0.372], ["Si", 0.6667, 0.8333, 0.372], ["Si", 0.5, 1.0, 0.372], ["Si", 0.6667, 0.3333, 0.372], ["Si", 0.8333, 0.6667, 0.372], ["Si", 0.8333, 0.1667, 0.372], ["C", 0.1667, 0.6667, 0.3585], ["C", 0.3333, 0.0, 0.3585], ["C", 0.1667, 0.1667, 0.3585], ["C", 0.3333, 0.5, 0.3585], ["C", 0.5, 0.8333, 0.3585], ["C", 0.5, 0.3333, 0.3585], ["C", 0.6667, 0.6667, 0.3585], ["C", 0.8333, 0.0, 0.3585], ["C", 0.6667, 0.1667, 0.3585], ["C", 0.8333, 0.5, 0.3585], ["C", 0.0, 0.8333, 0.3585], ["C", 0.0, 0.3333, 0.3585], ["H", 0.1667, 0.6667, 0.3355], ["H", 0.3333, 0.0, 0.3355], ["H", 0.1667, 0.1667, 0.3355], ["H", 0.3333, 0.5, 0.3355], ["H", 0.5, 0.8333, 0.3355], ["H", 0.5, 0.3333, 0.3355], ["H", 0.6667, 0.6667, 0.3355], ["H", 0.8333, 0.0, 0.3355], ["H", 0.6667, 0.1667, 0.3355], ["H", 0.8333, 0.5, 0.3355], ["H", 0.0, 0.8333, 0.3355], ["H", 0.0, 0.3333, 0.3355], ["Si", 0.9968, 0.4975, 0.9991], ["Si", 0.1633, 0.8314, 0.9998], ["Si", 0.003, 0.0035, 0.0012], ["Si", 0.1695, 0.3347, 0.0018], ["Si", 0.3312, 0.6678, 0.002], ["Si", 0.3348, 0.1678, 0.0001], ["Si", 0.5023, 0.5038, 1.0], ["Si", 0.669, 0.8419, 0.9989], ["Si", 0.5031, 0.0009, 0.0018], ["Si", 0.6751, 0.335, 0.998], ["Si", 0.8353, 0.6721, 0.9983], ["Si", 0.8386, 0.1676, 0.0023], ["C", 0.1636, 0.6656, 0.0134], ["C", 0.3345, 0.0007, 0.0132], ["C", 0.1699, 0.169, 0.014], ["C", 0.335, 0.5016, 0.0144], ["C", 0.5006, 0.834, 0.0139], ["C", 0.5043, 0.3351, 0.0115], ["C", 0.6681, 0.6719, 0.0119], ["C", 0.8359, 0.0006, 0.0143], ["C", 0.6695, 0.1676, 0.014], ["C", 0.834, 0.504, 0.0128], ["C", 0.0003, 0.8354, 0.0137], ["C", 0.0039, 0.3357, 0.0143], ["Si", 0.1653, 0.6662, 0.054], ["Si", 0.3333, 0.0001, 0.054], ["Si", 0.1672, 0.167, 0.0545], ["Si", 0.3335, 0.5002, 0.0546], ["Si", 0.5004, 0.8334, 0.0544], ["Si", 0.5014, 0.3338, 0.0533], ["Si", 0.6672, 0.6679, 0.0533], ["Si", 0.8335, 0.9994, 0.0544], ["Si", 0.6671, 0.1672, 0.0543], ["Si", 0.8334, 0.501, 0.0534], ["Si", 0.9997, 0.8331, 0.054], ["Si", 0.0009, 0.3342, 0.0545], ["C", 0.1667, 0.5, 0.0674], ["C", 0.3333, 0.8333, 0.0674], ["C", 0.1667, 1.0, 0.0674], ["C", 0.3333, 0.3333, 0.0674], ["C", 0.5, 0.6667, 0.0674], ["C", 0.5, 0.1667, 0.0674], ["C", 0.6667, 0.5, 0.0674], ["C", 0.8333, 0.8333, 0.0674], ["C", 0.6667, 1.0, 0.0674], ["C", 0.8333, 0.3333, 0.0674], ["C", 0.0, 0.6667, 0.0674], ["C", 0.0, 0.1667, 0.0674], ["Si", 0.1667, 0.5, 0.1081], ["Si", 0.3333, 0.8333, 0.1081], ["Si", 0.1667, 1.0, 0.1081], ["Si", 0.3333, 0.3333, 0.1081], ["Si", 0.5, 0.6667, 0.1081], ["Si", 0.5, 0.1667, 0.1081], ["Si", 0.6667, 0.5, 0.1081], ["Si", 0.8333, 0.8333, 0.1081], ["Si", 0.6667, 1.0, 0.1081], ["Si", 0.8333, 0.3333, 0.1081], ["Si", 0.0, 0.6667, 0.1081], ["Si", 0.0, 0.1667, 0.1081], ["C", 0.1667, 0.6667, 0.1216], ["C", 0.3333, 0.0, 0.1216], ["C", 0.1667, 0.1667, 0.1216], ["C", 0.3333, 0.5, 0.1216], ["C", 0.5, 0.8333, 0.1216], ["C", 0.5, 0.3333, 0.1216], ["C", 0.6667, 0.6667, 0.1216], ["C", 0.8333, 0.0, 0.1216], ["C", 0.6667, 0.1667, 0.1216], ["C", 0.8333, 0.5, 0.1216], ["C", 0.0, 0.8333, 0.1216], ["C", 0.0, 0.3333, 0.1216], ["Si", 0.1667, 0.6667, 0.1621], ["Si", 0.3333, 0.0, 0.1621], ["Si", 0.1667, 0.1667, 0.1621], ["Si", 0.3333, 0.5, 0.1621], ["Si", 0.5, 0.8333, 0.1621], ["Si", 0.5, 0.3333, 0.1621], ["Si", 0.6667, 0.6667, 0.1621], ["Si", 0.8333, 0.0, 0.1621], ["Si", 0.6667, 0.1667, 0.1621], ["Si", 0.8333, 0.5, 0.1621], ["Si", 0.0, 0.8333, 0.1621], ["Si", 0.0, 0.3333, 0.1621], ["C", 1.0, 0.5, 0.1755], ["C", 0.1667, 0.8333, 0.1755], ["C", 0.0, 0.0, 0.1755], ["C", 0.1667, 0.3333, 0.1755], ["C", 0.3333, 0.6667, 0.1755], ["C", 0.3333, 0.1667, 0.1755], ["C", 0.5, 0.5, 0.1755], ["C", 0.6667, 0.8333, 0.1755], ["C", 0.5, 1.0, 0.1755], ["C", 0.6667, 0.3333, 0.1755], ["C", 0.8333, 0.6667, 0.1755], ["C", 0.8333, 0.1667, 0.1755], ["Si", 1.0, 0.5, 0.2162], ["Si", 0.1667, 0.8333, 0.2162], ["Si", 0.0, 0.0, 0.2162], ["Si", 0.1667, 0.3333, 0.2162], ["Si", 0.3333, 0.6667, 0.2162], ["Si", 0.3333, 0.1667, 0.2162], ["Si", 0.5, 0.5, 0.2162], ["Si", 0.6667, 0.8333, 0.2162], ["Si", 0.5, 1.0, 0.2162], ["Si", 0.6667, 0.3333, 0.2162], ["Si", 0.8333, 0.6667, 0.2162], ["Si", 0.8333, 0.1667, 0.2162], ["C", 0.1667, 0.6667, 0.2297], ["C", 0.3333, 0.0, 0.2297], ["C", 0.1667, 0.1667, 0.2297], ["C", 0.3333, 0.5, 0.2297], ["C", 0.5, 0.8333, 0.2297], ["C", 0.5, 0.3333, 0.2297], ["C", 0.6667, 0.6667, 0.2297], ["C", 0.8333, 0.0, 0.2297], ["C", 0.6667, 0.1667, 0.2297], ["C", 0.8333, 0.5, 0.2297], ["C", 0.0, 0.8333, 0.2297], ["C", 0.0, 0.3333, 0.2297], ["H", 0.1667, 0.6667, 0.2527], ["H", 0.3333, 0.0, 0.2527], ["H", 0.1667, 0.1667, 0.2527], ["H", 0.3333, 0.5, 0.2527], ["H", 0.5, 0.8333, 0.2527], ["H", 0.5, 0.3333, 0.2527], ["H", 0.6667, 0.6667, 0.2527], ["H", 0.8333, 0.0, 0.2527], ["H", 0.6667, 0.1667, 0.2527], ["H", 0.8333, 0.5, 0.2527], ["H", 0.0, 0.8333, 0.2527], ["H", 0.0, 0.3333, 0.2527], ["N", 0.3206, 0.5089, 0.6721], ["Ge", 0.9858, 0.667, 0.6476], ["N", 0.2207, 0.2524, 0.9042], ["O", 0.5268, 0.8432, 0.915], ["O", 0.0916, 0.4884, 0.7622], ["O", 0.947, 0.8544, 0.7717], ["N", 0.5386, 0.5677, 0.8791], ["O", 0.9797, 0.3649, 0.6738], ["O", 0.464, 0.836, 0.672], ["O", 0.0847, 0.9763, 0.9163], ["O", 0.8213, 0.5088, 0.6641], ["O", 0.8366, 0.5552, 0.7833], ["O", 0.5234, 0.3778, 0.7912], ["Ga", 0.5685, 0.177, 0.9018], ["O", 0.0016, 0.5492, 0.8359], ["Ge", 0.0289, 0.4034, 0.8372], ["O", 0.6901, 0.9166, 0.7667], ["Ge", 0.4836, 0.6743, 0.6829], ["Ga", 0.24, 0.9838, 0.8182], ["O", 0.683, 0.0586, 0.719], ["O", 0.1914, 0.3367, 0.965], ["Ge", 0.8595, 0.0797, 0.8442], ["O", 0.347, 0.5245, 0.9149], ["O", 0.6548, 0.3162, 0.6235], ["Ge", 0.3299, 0.8336, 0.6445], ["Ge", 0.7006, 0.4971, 0.8076], ["Ga", 0.6564, 0.5229, 0.6539], ["O", 0.3223, 0.1534, 0.9641], ["O", 0.8444, 0.6755, 0.6243], ["O", 0.4968, 0.9919, 0.9656], ["O", 0.4586, 0.3166, 0.7384], ["Ga", 0.3072, 0.9592, 0.8781], ["Ga", 0.4737, 0.6968, 0.889], ["O", 0.0981, 0.3486, 0.8094], ["O", 0.8838, 0.6859, 0.8754], ["Ga", 0.8216, 0.3302, 0.6512], ["O", 0.159, 0.6806, 0.6653], ["O", 0.3375, 0.4848, 0.7665], ["Ge", 0.1151, 0.0717, 0.8806], ["O", 0.3442, 0.169, 0.6228], ["Ga", 0.7005, 0.5836, 0.8611], ["O", 0.6744, 0.8581, 0.6231], ["Ge", 0.4819, 0.1766, 0.6469], ["O", 0.5396, 0.3324, 0.903], ["Ga", 0.0262, 0.5677, 0.7345], ["O", 0.3451, 0.7714, 0.7678], ["O", 0.3235, 0.6563, 0.9665], ["Ge", 0.3349, 0.5143, 0.9514], ["Ga", 0.0954, 0.0288, 0.755], ["O", 0.6779, 0.4222, 0.8415], ["Ge", 0.6514, 0.7873, 0.7397], ["O", 0.8618, 0.5581, 0.7253], ["Ga", 0.9262, 0.9043, 0.6932], ["O", 0.0162, 0.0148, 0.9656], ["O", 0.6351, 0.6598, 0.6737], ["Ge", 0.4794, 0.4584, 0.7601], ["O", 0.4799, 0.3332, 0.6643], ["O", 0.729, 0.6729, 0.8223], ["O", 0.0172, 0.809, 0.6751], ["O", 0.6955, 0.3252, 0.9637], ["Ga", 0.8426, 0.6731, 0.7512], ["O", 0.3362, 0.6957, 0.623], ["O", 0.9804, 0.4711, 0.9647], ["O", 0.142, 0.4273, 0.867], ["Ge", 0.8467, 0.3043, 0.9455], ["Ga", 0.1713, 0.1553, 0.9422], ["O", 0.0014, 0.3531, 0.9211], ["Ga", 0.8367, 0.0068, 0.6403], ["O", 0.6418, 0.6315, 0.7603], ["O", 0.9927, 0.0082, 0.623], ["O", 0.3763, 0.0412, 0.914], ["O", 0.3821, 0.9343, 0.8205], ["O", 0.4862, 0.5075, 0.9647], ["Ga", 0.1918, 0.9068, 0.6992], ["O", 0.1319, 0.7819, 0.7356], ["O", 0.0538, 0.8177, 0.825], ["Ge", 0.5022, 0.9226, 0.8438], ["O", 0.3764, 0.9832, 0.7205], ["Ga", 0.0022, 0.8372, 0.946], ["N", 0.7091, 0.1541, 0.9214], ["O", 0.6765, 0.9496, 0.8395], ["N", 0.159, 0.8322, 0.9632], ["O", 0.1866, 0.331, 0.6242], ["Ge", 0.1531, 0.5096, 0.6768], ["Ga", 0.4582, 0.1975, 0.7667], ["Ge", 0.4235, 0.4003, 0.8965], ["O", 0.9454, 0.018, 0.8214], ["O", 0.6232, 0.1763, 0.6691], ["O", 0.8478, 0.9999, 0.6779], ["O", 0.1741, 0.5645, 0.7134], ["Ga", 0.5333, 0.014, 0.6947], ["O", 0.848, 0.1661, 0.9676], ["Ga", 0.8962, 0.8365, 0.8096], ["O", 0.83, 0.1753, 0.625], ["Ge", 0.6299, 0.9759, 0.9394], ["O", 0.9843, 0.5112, 0.6239], ["O", 0.1603, 0.8202, 0.6233], ["Ge", 0.6956, 0.0802, 0.7559], ["Ge", 0.0651, 0.2942, 0.8934], ["O", 0.6727, 0.8729, 0.9641], ["O", 0.8422, 0.6939, 0.9635], ["O", 0.5491, 0.0933, 0.7697], ["Ge", 0.0376, 0.3097, 0.7734], ["O", 0.8596, 0.2453, 0.8438], ["N", 0.2646, 0.0311, 0.7761], ["Ge", 0.0295, 0.7011, 0.8553], ["O", 0.1719, 0.7702, 0.8795], ["O", 0.8462, 0.2256, 0.7717], ["Ga", 0.3096, 0.6137, 0.745], ["O", 0.4089, 0.7506, 0.8586], ["Ge", 0.3004, 0.894, 0.755], ["Ga", 0.3471, 0.3865, 0.6465], ["O", 0.1031, 0.0064, 0.715], ["N", 0.9637, 0.1072, 0.8781], ["O", 0.5087, 0.0525, 0.8694], ["N", 0.2403, 0.0651, 0.8564], ["O", 0.0912, 0.1959, 0.7586], ["O", 0.3385, 0.9879, 0.6672], ["N", 0.4844, 0.7051, 0.7212], ["Ga", 0.328, 0.9787, 0.9494], ["O", 0.4743, 0.9987, 0.6232], ["O", 0.5148, 0.505, 0.623], ["O", 0.8079, 0.8019, 0.7237]]}, "structure_after_r2scan": {"lattice_angstrom": [[9.228, 5.328, 0.0], [-9.228, 5.328, 0.0], [0.0, 0.0, 46.59]], "sites_fractional": [["Si", 0.9982, 0.5022, 0.5882], ["Si", 0.1637, 0.8315, 0.5874], ["Si", 0.9992, 0.0026, 0.5886], ["Si", 0.1701, 0.3329, 0.5894], ["Si", 0.3332, 0.671, 0.5879], ["Si", 0.3324, 0.1653, 0.5874], ["Si", 0.5036, 0.5031, 0.5875], ["Si", 0.6674, 0.8385, 0.5887], ["Si", 0.4958, 0.9983, 0.5876], ["Si", 0.6631, 0.3305, 0.5874], ["Si", 0.8341, 0.6692, 0.5883], ["Si", 0.8326, 0.1692, 0.589], ["C", 0.1647, 0.6662, 0.5742], ["C", 0.3306, 0.9984, 0.5742], ["C", 0.1673, 0.1667, 0.5746], ["C", 0.3348, 0.5029, 0.5756], ["C", 0.4998, 0.835, 0.5744], ["C", 0.4992, 0.3335, 0.5743], ["C", 0.6686, 0.6705, 0.5752], ["C", 0.8337, 0.0042, 0.5745], ["C", 0.6648, 0.1654, 0.575], ["C", 0.8302, 0.4994, 0.5749], ["C", 0.9995, 0.8346, 0.575], ["C", 0.0014, 0.3353, 0.5763], ["Si", 0.1661, 0.6662, 0.534], ["Si", 0.3323, 0.9993, 0.5339], ["Si", 0.1666, 0.1665, 0.5344], ["Si", 0.3335, 0.5005, 0.5346], ["Si", 0.5002, 0.8338, 0.5342], ["Si", 0.4998, 0.3333, 0.534], ["Si", 0.6673, 0.6675, 0.5345], ["Si", 0.8334, 0.0011, 0.5344], ["Si", 0.6663, 0.1658, 0.5342], ["Si", 0.8324, 0.4998, 0.5343], ["Si", 0.9999, 0.8336, 0.5343], ["Si", 0.0004, 0.3335, 0.5349], ["C", 0.1667, 0.5, 0.5208], ["C", 0.3333, 0.8333, 0.5208], ["C", 0.1667, 1.0, 0.5208], ["C", 0.3333, 0.3333, 0.5208], ["C", 0.5, 0.6667, 0.5208], ["C", 0.5, 0.1667, 0.5208], ["C", 0.6667, 0.5, 0.5208], ["C", 0.8333, 0.8333, 0.5208], ["C", 0.6667, 1.0, 0.5208], ["C", 0.8333, 0.3333, 0.5208], ["C", 0.0, 0.6667, 0.5208], ["C", 0.0, 0.1667, 0.5208], ["Si", 0.1667, 0.5, 0.4801], ["Si", 0.3333, 0.8333, 0.4801], ["Si", 0.1667, 1.0, 0.4801], ["Si", 0.3333, 0.3333, 0.4801], ["Si", 0.5, 0.6667, 0.4801], ["Si", 0.5, 0.1667, 0.4801], ["Si", 0.6667, 0.5, 0.4801], ["Si", 0.8333, 0.8333, 0.4801], ["Si", 0.6667, 1.0, 0.4801], ["Si", 0.8333, 0.3333, 0.4801], ["Si", 0.0, 0.6667, 0.4801], ["Si", 0.0, 0.1667, 0.4801], ["C", 0.1667, 0.6667, 0.4666], ["C", 0.3333, 0.0, 0.4666], ["C", 0.1667, 0.1667, 0.4666], ["C", 0.3333, 0.5, 0.4666], ["C", 0.5, 0.8333, 0.4666], ["C", 0.5, 0.3333, 0.4666], ["C", 0.6667, 0.6667, 0.4666], ["C", 0.8333, 0.0, 0.4666], ["C", 0.6667, 0.1667, 0.4666], ["C", 0.8333, 0.5, 0.4666], ["C", 0.0, 0.8333, 0.4666], ["C", 0.0, 0.3333, 0.4666], ["Si", 0.1667, 0.6667, 0.4261], ["Si", 0.3333, 0.0, 0.4261], ["Si", 0.1667, 0.1667, 0.4261], ["Si", 0.3333, 0.5, 0.4261], ["Si", 0.5, 0.8333, 0.4261], ["Si", 0.5, 0.3333, 0.4261], ["Si", 0.6667, 0.6667, 0.4261], ["Si", 0.8333, 0.0, 0.4261], ["Si", 0.6667, 0.1667, 0.4261], ["Si", 0.8333, 0.5, 0.4261], ["Si", 0.0, 0.8333, 0.4261], ["Si", 0.0, 0.3333, 0.4261], ["C", 1.0, 0.5, 0.4127], ["C", 0.1667, 0.8333, 0.4127], ["C", 0.0, 0.0, 0.4127], ["C", 0.1667, 0.3333, 0.4127], ["C", 0.3333, 0.6667, 0.4127], ["C", 0.3333, 0.1667, 0.4127], ["C", 0.5, 0.5, 0.4127], ["C", 0.6667, 0.8333, 0.4127], ["C", 0.5, 1.0, 0.4127], ["C", 0.6667, 0.3333, 0.4127], ["C", 0.8333, 0.6667, 0.4127], ["C", 0.8333, 0.1667, 0.4127], ["Si", 1.0, 0.5, 0.372], ["Si", 0.1667, 0.8333, 0.372], ["Si", 0.0, 0.0, 0.372], ["Si", 0.1667, 0.3333, 0.372], ["Si", 0.3333, 0.6667, 0.372], ["Si", 0.3333, 0.1667, 0.372], ["Si", 0.5, 0.5, 0.372], ["Si", 0.6667, 0.8333, 0.372], ["Si", 0.5, 1.0, 0.372], ["Si", 0.6667, 0.3333, 0.372], ["Si", 0.8333, 0.6667, 0.372], ["Si", 0.8333, 0.1667, 0.372], ["C", 0.1667, 0.6667, 0.3585], ["C", 0.3333, 0.0, 0.3585], ["C", 0.1667, 0.1667, 0.3585], ["C", 0.3333, 0.5, 0.3585], ["C", 0.5, 0.8333, 0.3585], ["C", 0.5, 0.3333, 0.3585], ["C", 0.6667, 0.6667, 0.3585], ["C", 0.8333, 0.0, 0.3585], ["C", 0.6667, 0.1667, 0.3585], ["C", 0.8333, 0.5, 0.3585], ["C", 0.0, 0.8333, 0.3585], ["C", 0.0, 0.3333, 0.3585], ["H", 0.1667, 0.6667, 0.3355], ["H", 0.3333, 0.0, 0.3355], ["H", 0.1667, 0.1667, 0.3355], ["H", 0.3333, 0.5, 0.3355], ["H", 0.5, 0.8333, 0.3355], ["H", 0.5, 0.3333, 0.3355], ["H", 0.6667, 0.6667, 0.3355], ["H", 0.8333, 0.0, 0.3355], ["H", 0.6667, 0.1667, 0.3355], ["H", 0.8333, 0.5, 0.3355], ["H", 0.0, 0.8333, 0.3355], ["H", 0.0, 0.3333, 0.3355], ["Si", 0.9951, 0.494, 0.9988], ["Si", 0.1615, 0.828, 0.9998], ["Si", 0.0009, 0.0005, 0.0012], ["Si", 0.1674, 0.3316, 0.0016], ["Si", 0.3304, 0.6652, 0.0017], ["Si", 0.3334, 0.1651, 0.9999], ["Si", 0.5011, 0.5006, 0.9999], ["Si", 0.6675, 0.8385, 0.9991], ["Si", 0.5015, 0.9977, 0.0017], ["Si", 0.6734, 0.3321, 0.9978], ["Si", 0.8333, 0.6687, 0.9984], ["Si", 0.8365, 0.1643, 0.0021], ["C", 0.1628, 0.6626, 0.0132], ["C", 0.3333, 0.9984, 0.0131], ["C", 0.1685, 0.1665, 0.0138], ["C", 0.3336, 0.4988, 0.0141], ["C", 0.4992, 0.8313, 0.0139], ["C", 0.5029, 0.3324, 0.0114], ["C", 0.6664, 0.6687, 0.012], ["C", 0.8344, 0.998, 0.0143], ["C", 0.6679, 0.1649, 0.0138], ["C", 0.8329, 0.5012, 0.0127], ["C", 0.9987, 0.8328, 0.0138], ["C", 0.0021, 0.3327, 0.0141], ["Si", 0.165, 0.6655, 0.0538], ["Si", 0.3332, 0.9997, 0.054], ["Si", 0.167, 0.1666, 0.0544], ["Si", 0.3332, 0.4997, 0.0544], ["Si", 0.5001, 0.8328, 0.0543], ["Si", 0.5011, 0.3332, 0.0533], ["Si", 0.6668, 0.6673, 0.0533], ["Si", 0.8332, 0.999, 0.0544], ["Si", 0.6667, 0.1666, 0.0541], ["Si", 0.8332, 0.5005, 0.0533], ["Si", 0.9993, 0.8326, 0.054], ["Si", 0.0007, 0.3337, 0.0543], ["C", 0.1667, 0.5, 0.0674], ["C", 0.3333, 0.8333, 0.0674], ["C", 0.1667, 1.0, 0.0674], ["C", 0.3333, 0.3333, 0.0674], ["C", 0.5, 0.6667, 0.0674], ["C", 0.5, 0.1667, 0.0674], ["C", 0.6667, 0.5, 0.0674], ["C", 0.8333, 0.8333, 0.0674], ["C", 0.6667, 1.0, 0.0674], ["C", 0.8333, 0.3333, 0.0674], ["C", 0.0, 0.6667, 0.0674], ["C", 0.0, 0.1667, 0.0674], ["Si", 0.1667, 0.5, 0.1081], ["Si", 0.3333, 0.8333, 0.1081], ["Si", 0.1667, 1.0, 0.1081], ["Si", 0.3333, 0.3333, 0.1081], ["Si", 0.5, 0.6667, 0.1081], ["Si", 0.5, 0.1667, 0.1081], ["Si", 0.6667, 0.5, 0.1081], ["Si", 0.8333, 0.8333, 0.1081], ["Si", 0.6667, 1.0, 0.1081], ["Si", 0.8333, 0.3333, 0.1081], ["Si", 0.0, 0.6667, 0.1081], ["Si", 0.0, 0.1667, 0.1081], ["C", 0.1667, 0.6667, 0.1216], ["C", 0.3333, 0.0, 0.1216], ["C", 0.1667, 0.1667, 0.1216], ["C", 0.3333, 0.5, 0.1216], ["C", 0.5, 0.8333, 0.1216], ["C", 0.5, 0.3333, 0.1216], ["C", 0.6667, 0.6667, 0.1216], ["C", 0.8333, 0.0, 0.1216], ["C", 0.6667, 0.1667, 0.1216], ["C", 0.8333, 0.5, 0.1216], ["C", 0.0, 0.8333, 0.1216], ["C", 0.0, 0.3333, 0.1216], ["Si", 0.1667, 0.6667, 0.1621], ["Si", 0.3333, 0.0, 0.1621], ["Si", 0.1667, 0.1667, 0.1621], ["Si", 0.3333, 0.5, 0.1621], ["Si", 0.5, 0.8333, 0.1621], ["Si", 0.5, 0.3333, 0.1621], ["Si", 0.6667, 0.6667, 0.1621], ["Si", 0.8333, 0.0, 0.1621], ["Si", 0.6667, 0.1667, 0.1621], ["Si", 0.8333, 0.5, 0.1621], ["Si", 0.0, 0.8333, 0.1621], ["Si", 0.0, 0.3333, 0.1621], ["C", 1.0, 0.5, 0.1755], ["C", 0.1667, 0.8333, 0.1755], ["C", 0.0, 0.0, 0.1755], ["C", 0.1667, 0.3333, 0.1755], ["C", 0.3333, 0.6667, 0.1755], ["C", 0.3333, 0.1667, 0.1755], ["C", 0.5, 0.5, 0.1755], ["C", 0.6667, 0.8333, 0.1755], ["C", 0.5, 1.0, 0.1755], ["C", 0.6667, 0.3333, 0.1755], ["C", 0.8333, 0.6667, 0.1755], ["C", 0.8333, 0.1667, 0.1755], ["Si", 1.0, 0.5, 0.2162], ["Si", 0.1667, 0.8333, 0.2162], ["Si", 0.0, 0.0, 0.2162], ["Si", 0.1667, 0.3333, 0.2162], ["Si", 0.3333, 0.6667, 0.2162], ["Si", 0.3333, 0.1667, 0.2162], ["Si", 0.5, 0.5, 0.2162], ["Si", 0.6667, 0.8333, 0.2162], ["Si", 0.5, 1.0, 0.2162], ["Si", 0.6667, 0.3333, 0.2162], ["Si", 0.8333, 0.6667, 0.2162], ["Si", 0.8333, 0.1667, 0.2162], ["C", 0.1667, 0.6667, 0.2297], ["C", 0.3333, 0.0, 0.2297], ["C", 0.1667, 0.1667, 0.2297], ["C", 0.3333, 0.5, 0.2297], ["C", 0.5, 0.8333, 0.2297], ["C", 0.5, 0.3333, 0.2297], ["C", 0.6667, 0.6667, 0.2297], ["C", 0.8333, 0.0, 0.2297], ["C", 0.6667, 0.1667, 0.2297], ["C", 0.8333, 0.5, 0.2297], ["C", 0.0, 0.8333, 0.2297], ["C", 0.0, 0.3333, 0.2297], ["H", 0.1667, 0.6667, 0.2527], ["H", 0.3333, 0.0, 0.2527], ["H", 0.1667, 0.1667, 0.2527], ["H", 0.3333, 0.5, 0.2527], ["H", 0.5, 0.8333, 0.2527], ["H", 0.5, 0.3333, 0.2527], ["H", 0.6667, 0.6667, 0.2527], ["H", 0.8333, 0.0, 0.2527], ["H", 0.6667, 0.1667, 0.2527], ["H", 0.8333, 0.5, 0.2527], ["H", 0.0, 0.8333, 0.2527], ["H", 0.0, 0.3333, 0.2527], ["N", 0.3185, 0.5016, 0.6708], ["Ge", 0.9832, 0.6589, 0.6466], ["N", 0.2113, 0.2392, 0.9039], ["O", 0.5362, 0.8367, 0.9138], ["O", 0.0812, 0.4611, 0.7599], ["O", 0.9347, 0.8308, 0.7716], ["N", 0.5265, 0.5487, 0.8777], ["O", 0.9764, 0.358, 0.6733], ["O", 0.4615, 0.8278, 0.6716], ["O", 0.0787, 0.9654, 0.9164], ["O", 0.8185, 0.5013, 0.6635], ["O", 0.825, 0.5303, 0.7827], ["O", 0.5117, 0.3557, 0.7909], ["Ga", 0.5598, 0.1602, 0.9011], ["O", 0.9938, 0.5304, 0.8352], ["Ge", 0.0218, 0.385, 0.8365], ["O", 0.6818, 0.8962, 0.766], ["Ge", 0.4805, 0.6662, 0.6821], ["Ga", 0.2272, 0.9623, 0.8183], ["O", 0.67, 0.046, 0.7192], ["O", 0.1891, 0.3327, 0.9647], ["Ge", 0.8492, 0.0599, 0.844], ["O", 0.3428, 0.5145, 0.915], ["O", 0.652, 0.3108, 0.6233], ["Ge", 0.3268, 0.8273, 0.6442], ["Ge", 0.6893, 0.4725, 0.8072], ["Ga", 0.6553, 0.5183, 0.6531], ["O", 0.3199, 0.1488, 0.9636], ["O", 0.8415, 0.6698, 0.6241], ["O", 0.4929, 0.9849, 0.9654], ["O", 0.4467, 0.2907, 0.7382], ["Ga", 0.2966, 0.9406, 0.8779], ["Ga", 0.4696, 0.6825, 0.8892], ["O", 0.094, 0.3341, 0.8087], ["O", 0.8708, 0.662, 0.8747], ["Ga", 0.8163, 0.3214, 0.6511], ["O", 0.1564, 0.6728, 0.6647], ["O", 0.3289, 0.4641, 0.7649], ["Ge", 0.1062, 0.0565, 0.8809], ["O", 0.3417, 0.1658, 0.6229], ["Ga", 0.6874, 0.5592, 0.8606], ["O", 0.6732, 0.8555, 0.623], ["Ge", 0.4822, 0.173, 0.6463], ["O", 0.5265, 0.3135, 0.9015], ["Ga", 0.0153, 0.5431, 0.733], ["O", 0.331, 0.7481, 0.7672], ["O", 0.3245, 0.653, 0.9662], ["Ge", 0.3338, 0.5091, 0.9516], ["Ga", 0.0836, 0.0052, 0.7552], ["O", 0.6672, 0.398, 0.8411], ["Ge", 0.6445, 0.7658, 0.7394], ["O", 0.8479, 0.5297, 0.725], ["Ga", 0.9183, 0.8897, 0.6928], ["O", 0.0122, 0.0094, 0.9655], ["O", 0.6349, 0.6568, 0.6728], ["Ge", 0.4694, 0.4347, 0.7596], ["O", 0.4798, 0.3287, 0.664], ["O", 0.7159, 0.6478, 0.8217], ["O", 0.0116, 0.7976, 0.6746], ["O", 0.6929, 0.3216, 0.9634], ["Ga", 0.8344, 0.65, 0.7506], ["O", 0.3351, 0.6919, 0.6226], ["O", 0.9775, 0.4651, 0.9644], ["O", 0.1337, 0.4085, 0.8664], ["Ge", 0.8411, 0.2982, 0.9455], ["Ga", 0.1661, 0.1477, 0.9423], ["O", 0.9909, 0.345, 0.9198], ["Ga", 0.8351, 0.0028, 0.6403], ["O", 0.6326, 0.6076, 0.7591], ["O", 0.9908, 0.0052, 0.6229], ["O", 0.3697, 0.0217, 0.9135], ["O", 0.3672, 0.9099, 0.8207], ["O", 0.4847, 0.5021, 0.9646], ["Ga", 0.1836, 0.8918, 0.6988], ["O", 0.1135, 0.758, 0.7353], ["O", 0.0414, 0.7958, 0.8248], ["Ge", 0.4921, 0.9054, 0.8439], ["O", 0.3628, 0.9625, 0.7214], ["Ga", 0.9981, 0.8308, 0.9466], ["N", 0.7029, 0.1458, 0.9215], ["O", 0.6658, 0.9315, 0.839], ["N", 0.1556, 0.8285, 0.9633], ["O", 0.1842, 0.3281, 0.6239], ["Ge", 0.1511, 0.5014, 0.6755], ["Ga", 0.4459, 0.1714, 0.7666], ["Ge", 0.4124, 0.3841, 0.8961], ["O", 0.9326, 0.9941, 0.8215], ["O", 0.6191, 0.1684, 0.6691], ["O", 0.8475, 0.9932, 0.678], ["O", 0.1714, 0.5569, 0.7122], ["Ga", 0.5225, 0.0033, 0.6945], ["O", 0.845, 0.1613, 0.9673], ["Ga", 0.8828, 0.8126, 0.8095], ["O", 0.8276, 0.1713, 0.6251], ["Ge", 0.6275, 0.9679, 0.9394], ["O", 0.9835, 0.5079, 0.6235], ["O", 0.1589, 0.8159, 0.6233], ["Ge", 0.6847, 0.0599, 0.7562], ["Ge", 0.0529, 0.2783, 0.8932], ["O", 0.6704, 0.8667, 0.9643], ["O", 0.8377, 0.6883, 0.9635], ["O", 0.546, 0.0789, 0.7717], ["Ge", 0.0288, 0.2871, 0.7731], ["O", 0.8523, 0.2267, 0.8424], ["N", 0.2517, 0.0061, 0.7761], ["Ge", 0.0188, 0.6802, 0.8552], ["O", 0.1611, 0.7514, 0.8793], ["O", 0.8385, 0.2008, 0.7723], ["Ga", 0.3026, 0.5947, 0.7437], ["O", 0.3994, 0.7359, 0.8597], ["Ge", 0.2795, 0.866, 0.7549], ["Ga", 0.345, 0.3776, 0.6456], ["O", 0.0946, 0.9892, 0.7152], ["N", 0.9541, 0.0911, 0.878], ["O", 0.4991, 0.0395, 0.8683], ["N", 0.2274, 0.0449, 0.8564], ["O", 0.0851, 0.1739, 0.7593], ["O", 0.3357, 0.9784, 0.668], ["N", 0.4789, 0.6894, 0.7206], ["Ga", 0.3244, 0.9733, 0.9496], ["O", 0.4709, 0.9958, 0.6233], ["O", 0.5136, 0.5009, 0.6228], ["O", 0.8016, 0.7821, 0.7232]]}, "definitions": "The barrier for holes is the channel's valence edge less the insulator's, and that for electrons is the insulator's conduction edge less the channel's. By our own rule, the glass's valence edge passes over one filled level for every 20 anions, which in oxides usually puts it 0.2 to 0.7 eV under the highest, and with nitrogen can put it further. Its conduction edge passes over up to as many empty levels that are spread over fewer than ten atoms.", "notes_on_the_results": {"known_limit": "Against 12 measured cases on GaN and SiC, ten of this method's conduction edges were within about 0.8 eV, as often high as low. MgO's was about 3 eV too low, and that of an oxide of Al and Ti 1.5 eV too high. So a change in the barrier for electrons between insulators was no better than predicting none. "}, "run_times": ["r²SCAN and HSE06 on the channel's crystal (8 atoms): 8 s on 16 vCPUs (Intel Xeon).", "melt, quench and vibrations of the glass with PET-MAD, 6 runs (117 atoms): 1,190 to 2,198 s each on 4 vCPUs (AMD EPYC, Intel Xeon).", "r²SCAN relaxation of the glass in the DFT code, 6 runs (117 atoms): 355 to 1,028 s each on 16 vCPUs (Intel Xeon).", "levels of the glass in the DFT code, once with HSE06 and twice with dielectric-dependent PBE0, 6 runs (117 atoms): 495 to 1,225 s each on 16 vCPUs (Intel Xeon).", "melt and quench of the insulator on the channel with PET-MAD, 10 runs (291 atoms): 670 to 5,398 s each on 16 vCPUs (AMD EPYC, Intel Xeon).", "r²SCAN relaxation of the stack in the DFT code, 10 runs (387 atoms): 245 to 1,407 s each on 16 vCPUs (Intel Xeon)."]}